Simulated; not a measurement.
{"formula": "Pb2NiUS5", "space_group": "Cmc2_1", "property": "Bader charges", "method": {"name": "r²SCAN, with Bader's analysis of the density", "program": "our DFT code", "known_error": "In our tests on over 100 crystals, our DFT code's and VASP's mean charges of an element differed by 0.01 e in the median, and by about 0.3 e at most, in perchlorates, where our DFT code's match a calculation with all the electrons."}, "notes": ["Sites are numbered by element in the order of the structure's list, and are given only where an element's atoms differ by 0.05 e or more.", "A Bader charge is not an oxidation state: in a salt it's usually smaller, and in an alloy it also counts how the atoms share the space.", "Our own script averages the atoms' charges, and gives any maximum of the density on a bond between two like atoms of a non-metal or metalloid to those atoms.", "Electrons between the atoms, as in an electride, count as an atom's unless the density has a maximum there.", "The values leave out spin–orbit coupling.", "The remaining notes are on the crystal's structure and ground state.", "A partly filled 5f shell has several states in r²SCAN, and a calculation can end in one that is up to 0.1 eV per atom above the lowest, with another gap and another ranking of the magnetic orders.", "The ground state's moments on uranium are the spins alone, without the orbital moments that spin–orbit coupling brings. The real moments on uranium, and their order, may be quite different, or they may vanish.", "r²SCAN puts the filled 5f levels of uranium too high and the empty ones too low, which can close a gap, and then makes its magnetic order unreliable.", "Without a U, r²SCAN can turn an insulating sulfide or selenide with moments into a metal, as r²SCAN did GaV₄S₈ in our tests, though most such metals had no gap in HSE06 either.", "r²SCAN can give a metal moments that are too large, or that the real one lacks, and can choose the wrong order."], "caution": "The crystal's structure or ground state is in some doubt; see the notes after the results.", "structure": {"cell": {"a": 4.031, "b": 17.033, "c": 12.351}, "sites": [["Pb", "4a", 0, 0.0986, 0], ["Pb", "4a", 0, 0.113, 0.3419], ["Ni", "4a", 0, 0.4377, 0.2239], ["U", "4a", 0, 0.1983, 0.6451], ["S", "4a", 0, 0.0419, 0.6424], ["S", "4a", 0, 0.2937, 0.0022], ["S", "4a", 0, 0.3103, 0.2861], ["S", "4a", 0, 0.3542, 0.6611], ["S", "4a", 0, 0.5013, 0.8871]], "relaxed_in": "r²SCAN", "starting_structure": "a calculated one from the Alexandria database"}, "values": {"mean_charges_e": {"Pb": 1.13, "Ni": 0.67, "U": 2.1, "S": -1.0}, "charges_of_unlike_sites_e": {"S1": -0.97, "S2": -1.05, "S3": -1.0, "S4": -1.04, "S5": -0.96}, "mean_basin_volumes_Å3": {"Pb": 24.3, "Ni": 12.5, "U": 18.8, "S": 26.4}}, "ground_state": {"method": "r²SCAN", "program": "our DFT code", "energy_above_hull_meV_per_atom": 46, "magnetic_order": "ferrimagnetic", "kind_of_order_is_decided_in_this_method": false}, "notes_on_the_results": {"notes": ["The remaining notes are on the crystal's structure and ground state.", "The magnetic order is undecided, since the lowest states are too close to rank with confidence."]}, "run_times": {"this_property": ["Our DFT code, r²SCAN single point with Bader charges (18 atoms, 192 k-points, spin-polarised): 12 min on 16 vCPUs (Intel Xeon)."]}}